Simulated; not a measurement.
{"formula": "Ta14Ni", "space_group": "P4_2/mnm", "property": "Bader charges", "method": {"name": "r²SCAN, with Bader's analysis of the density", "program": "our DFT code", "known_error": "In our tests on over 100 crystals, our DFT code's and VASP's mean charges of an element differed by 0.01 e in the median, and by about 0.3 e at most, in perchlorates, where our DFT code's match a calculation with all the electrons."}, "notes": ["Sites are numbered by element in the order of the structure's list, and are given only where an element's atoms differ by 0.05 e or more.", "A Bader charge is not an oxidation state: in a salt it's usually smaller, and in an alloy it also counts how the atoms share the space.", "Our own script averages the atoms' charges, and gives any maximum of the density on a bond between two like atoms of a non-metal or metalloid to those atoms.", "Electrons between the atoms, as in an electride, count as an atom's unless the density has a maximum there.", "The values leave out spin–orbit coupling."], "values": {"mean_charges_e": {"Ta": 0.08, "Ni": -1.14}, "charges_of_unlike_sites_e": {"Ta1": 0.37, "Ta2": -0.19, "Ta3": 0.1, "Ta4": 0.18}, "mean_basin_volumes_Å3": {"Ta": 18.0, "Ni": 16.0}}, "structure": {"cell": {"a": 10.07, "c": 5.283}, "sites": [["Ta", "4f", 0.3986, 0.3986, 0], ["Ta", "8i", 0.0637, 0.7465, 0], ["Ta", "8i", 0.1304, 0.4654, 0], ["Ta", "8j", 0.1846, 0.1846, 0.2521], ["Ni", "2a", 0, 0, 0]], "relaxed_in": "r²SCAN", "starting_structure": "a calculated one from the Open Quantum Materials Database"}, "ground_state": {"method": "r²SCAN", "program": "our DFT code", "energy_above_hull_meV_per_atom": 40, "magnetic_order": "none"}, "run_times": {"this_property": ["Our DFT code, r²SCAN single point with Bader charges (30 atoms, 160 k-points): 2.2 min on 16 vCPUs (Intel Xeon)."]}}